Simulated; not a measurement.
{"step": "Ru(dmbd)(CO)3* → Ru(CO)3* + dmbd*", "abbreviations": {"dmbd": "2,3-dimethylbutadiene, C6H10"}, "face": "RuAl(100)", "about": "Part of a network of reactions for the thermal atomic layer deposition of RuAl on itself. The slab was cut from the crystal at rev-vdW-DF2's lattice (a = 2.993 Å), and is 8.8 Å thick, with its lowest 57% of atoms held and Al outermost. In rev-vdW-DF2 it had the lowest surface energy of 8 endings of 5 low-index faces that aren't polar, each in its smallest cell, at chemical potentials midway between those of the film's equilibria with its two neighbouring solids. In rev-vdW-DF2's tests of this slab with Cl, CO and an adatom, a finer k-mesh than the energies' moved an energy of adsorption by up to 0.02 eV (0.9%), a wider cell (where the site was the same) by 0.02 eV (0.9%), and more held layers by 0.02 eV (1.2%), where the percentages are of those energies' mean size.", "method": "Plane-wave PAW DFT in our DFT code. rev-vdW-DF2 made the structures and vibrations, from starts that learned potentials proposed, and r²SCAN+rVV10, optB88-vdW and RPBE are single points on those structures. optB88-vdW is close kin to rev-vdW-DF2, so their agreement shows little, and RPBE has no dispersion, so it binds large fragments too weakly. A star marks what is adsorbed. Each fragment is alone in its cell on a clean face, where a film that grows is crowded and rough. Energies are electronic, with no zero-point energy unless they say so. The slab is Al72Ru54, with its lowest 72 atoms held, in a cell of 1.61 nm² by 30 Å, with a dipole correction. Its k-mesh is 2×2 shifted for structures and 3×3 for energies, which are extrapolated from a Gaussian smearing of 0.2 eV. Each energy had a search for lower electronic states. rev-vdW-DF2's also tested for a magnet, and the other methods have spin only where it found one. Wavenumbers are with the slab held still, so by the reduced mass the stretch of a bond to one of its atoms is too low, by up to about half where that atom is much the lighter. Reactants and products are each at their lowest found, and apart, from runs that aren't among those timed here. For a metal complex that any cycle doses, a whole silane, H2, O2, O3 and N2O, that is only among the forms in which it lands from the gas. Free molecules and solids were relaxed in rev-vdW-DF2 too, in cells and meshes of their own, and each method has one cutoff for them and the slab. Atoms count as bonded within 1.22 times the sum of their covalent radii plus 0.1 Å, and hollows of different stacking aren't told apart.", "search": "The learned potential PET-MAD began 64 scans, and refined the lowest. Another learned potential climbed from 32 copies of the lowest tops. A second search began from a low pose of Ru(dmbd)(CO)3* that DFT had relaxed. DFT tried 2 of the lowest paths, and a lower one may exist. Moves between sites and conformers are taken to be faster than the step. One calculator jumped between all these structures, which is the likely cause of any warning on its trajectory's energy.", "known_errors": ["Against 15 barriers of small molecules on Ru, Rh, Ir and NiAl, derived from measurements (three are those of functionals that match molecular beams, one of them RPBE), the mean absolute error was 0.41 eV (46% of the mean size) in rev-vdW-DF2, 0.50 (55%) in r²SCAN+rVV10, 0.35 (39%) in optB88-vdW and 0.16 (18%) in RPBE. On average rev-vdW-DF2 put the 7 from the gas 0.56 eV (77%) too low, the 5 splittings on the surface 0.29 eV (31%) too low and the 3 recombinations 0.28 eV (22%) too high. In rev-vdW-DF2, 29 differences between them of over 0.2 eV (0.87 on average) were 58% off, and 86% had the right sign. So rev-vdW-DF2 missed our pass mark (0.2 eV and 25%, with differences under 50% off and 85% right in sign). RPBE met it. Trends between faces are barely tested. No measured case had a halogen, a precursor or a large ligand, or was on Mo or a silicide.", "In all 26 whole reactions that were checked against tabulated enthalpies (of metal halides, carbonyls and RuO₄), all four methods put the way from the gaseous precursor to the film too far uphill, by a mean 1.6 to 1.9 eV a molecule (47% to 57% of the mean size). Their spread doesn't show this error, and how it's shared among the steps is unknown.", "A random 162 steps were searched again on PET-MAD alone, about three times as hard and from another seed. In rev-vdW-DF2 its top was over 0.1 eV lower (about 14% of a typical barrier) in 24, and that much higher in 11. Only 10 of the lower ones were converged saddles that lead to the products, and those were at most 0.5 eV lower.", "As a test of the program alone, VASP made r²SCAN+rVV10 single points on the same structures for 1099 steps of smaller fragments without spin. Its barriers differed from our DFT code's by a mean 0.004 eV (0.6% of their mean size), and by at most 0.03."], "outcome": "The top is a saddle that was converged on DFT's forces, with a negative curvature along its mode. DFT relaxations from its two sides gave the structures before and after it. Those could stop at 0.05 eV/Å, so either may be a shelf and no true minimum. It's the highest point of a path of several stages, not all of which DFT followed. The reactants are still whole on both sides of this saddle, so it only changes how they're bound. A further search went on from there towards the products, and its top lies 0.52 eV lower in rev-vdW-DF2.", "top_above_the_reactants_eV": {"r²SCAN+rVV10": 0.56, "RPBE": 0.41}, "top_above_the_free_molecule_eV": {"r²SCAN+rVV10": -0.82, "optB88-vdW": -1.06, "RPBE": 0.55, "signs": "differ, but only by RPBE's"}, "reaction_energy_eV": {"rev-vdW-DF2": -2.62, "r²SCAN+rVV10": -2.54, "optB88-vdW": -2.57, "RPBE": -2.78, "range": "0.24 eV, 9% of their mean size (0.08 eV without RPBE)", "signs": "agree"}, "rates": {"about": "By transition-state theory, at kT/h over the highest in free energy of the top and the two sides, with no tunnelling, diffusion or count of equivalent paths. Where two fragments meet, a constant is per site, and is to be multiplied by both coverages. The adsorbate's atoms vibrate harmonically on a rigid slab, with imaginary modes and those under 50 cm⁻¹ raised to that, which understates the entropy of what is loosely bound.", "°C": [200, 300, 400], "forward": {"rev-vdW-DF2_zero_point_change_to_the_top_eV": -0.01, "rev-vdW-DF2_prefactor_over_the_top_at_300_°C_per_s": "2.5e+12", "log10_rate_constant_per_s": {"rev-vdW-DF2": [6.9, 7.9, 8.5], "r²SCAN+rVV10": [6.5, 7.5, 8.3], "optB88-vdW": [6.9, 7.8, 8.5], "RPBE": [8.2, 8.9, 9.4], "range": [1.7, 1.4, 1.1], "range_without_RPBE": [0.4, 0.4, 0.2]}}, "backward": {"rev-vdW-DF2_zero_point_change_to_the_top_eV": 0.01, "rev-vdW-DF2_prefactor_over_the_top_at_300_°C_per_s": "8.2e+11", "log10_rate_constant_per_s": {"rev-vdW-DF2": [-21.7, -15.8, -11.7], "r²SCAN+rVV10": [-21.2, -15.4, -11.4], "optB88-vdW": [-21.2, -15.4, -11.4], "RPBE": [-22.2, -16.2, -12.1], "range": [1.0, 0.8, 0.7], "range_without_RPBE": [0.5, 0.4, 0.3]}}, "from_the_gas": {"about": "Of an ideal gas that is trapped at every collision, and then either leaves or takes this step, on 15 sites a nm².", "collisions_per_site_and_s_at_10_Pa": [4900.0, 4500.0, 4100.0], "log10_chance_per_collision": {"rev-vdW-DF2": [0.0, 0.0, -0.3], "r²SCAN+rVV10": [0.0, -0.1, -0.4], "optB88-vdW": [0.0, 0.0, 0.0], "RPBE": [-12.4, -11.3, -10.6], "range": [12.4, 11.3, 10.6], "range_without_RPBE": [0.0, 0.1, 0.4]}}}, "in_rev-vdW-DF2": {"apart": {"Ru(dmbd)(CO)3*": "Ru to 1 Al; C to 1 Al; O to 1 Al (×2)", "Ru(CO)3*": "Ru to 4 Al and 1 Ru", "dmbd*": "C to 1 Al (×2)"}, "along_the_path": {"before": {"eV_against_the_top_on_the_structures_mesh": -0.18, "parting_Ru1–C11_Å": 2.21, "bonded": "O to 1 Al (×2); C to 1 Al"}, "top": {"eV_against_the_top_on_the_structures_mesh": 0.0, "parting_Ru1–C11_Å": 2.21, "bonded": "C to 1 Al (×2); O to 1 Al (×2)"}, "after": {"parting_Ru1–C11_Å": 2.27, "bonded": "Ru to 1 Al; C to 1 Al; O to 1 Al (×2)"}}, "at_the_top": {"bonds_to_the_slab_Å": {"C2–Al(s)": [2.22], "O19–Al(s)": [2.13], "C22–Al(s)": [2.05], "O23–Al(s)": [1.96]}, "own_bonds_Å": {"Ru1–C5": 2.25, "C2–C5": 1.49, "C5–C6": 1.51, "Ru1–C10": 2.21, "C5–C10": 1.42, "Ru1–C11": 2.21, "C10–C11": 1.44, "C10–C14": 1.51, "Ru1–C18": 1.86, "C18–O19": 1.2, "Ru1–C20": 1.86, "C20–O21": 1.16, "Ru1–C22": 2.04, "C22–O23": 1.27}, "bader_charge_e": -1.96, "bader_charges_e": {"Ru1": 0.8, "C2": -0.55, "C5": -0.11, "C6": 0.04, "C10": -0.07, "C11": -0.17, "C14": 0.04, "C18": 0.72, "O19": -1.3, "C20": 0.92, "O21": -1.12, "C22": 0.11, "O23": -1.3}, "work_function_eV": {"clean": 3.39, "with_it": 3.59}, "largest_move_of_a_slab_atom_Å": 0.28, "wavenumbers_cm-1": "98i 38 48 49 63 70 87 94 116 146 159 161 172 184 190 251 303 327 362 376 399 414 420 433 454 456 489 503 509 518 546 563 606 668 706 750 862 885 935 972 986 1012 1021 1052 1173 1206 1296 1325 1357 1365 1371 1410 1426 1428 1445 1451 1470 1713 1970 2829 2907 2930 2957 2985 2999 3024 3026 3035 3101", "structure_Å": "Ru1 0.00 0.00 3.32; C2 1.89 -1.62 2.41; H3 2.09 -2.62 1.98; H4 2.84 -1.08 2.51; C5 1.22 -1.85 3.72; C6 0.64 -3.23 3.94; H7 -0.12 -3.26 4.73; H8 1.45 -3.93 4.22; H9 0.19 -3.61 3.02; C10 1.40 -0.91 4.77; C11 1.88 0.39 4.40; H12 1.91 1.15 5.18; H13 2.67 0.50 3.65; C14 0.99 -1.20 6.20; H15 0.79 -0.26 6.74; H16 1.82 -1.71 6.72; H17 0.10 -1.84 6.27; C18 -1.55 -0.79 2.65; O19 -2.55 -1.29 2.22; C20 -0.89 1.31 4.30; O21 -1.44 2.09 4.96; C22 0.26 1.43 1.88; O23 1.06 2.41 1.98; Al(s) 1.46 -1.26 0.27; Al(s) -2.71 -1.30 0.09; Al(s) -0.58 0.86 0.11; Al(s) 1.47 2.89 0.13"}}, "notes": ["Ru(dmbd)(CO)3* is taken as it lands from the gas, with no full bond from its Ru to the slab. A form with one may be much lower, and may be the one in which it lands on another face.", "Whatever has over nine atoms other than H is in a wider cell than the rest. Each energy is taken against its own cell's clean slab.", "In RPBE the reactant lies above the free molecule at this structure, so that method's rates here mean little."], "run_times": ["a search for a fragment's poses with the learned potential PET-MAD (149 atoms): 1,416 s on 16 vCPUs (AMD EPYC).", "a search for a step's saddles with the learned potential PET-MAD, 5 runs (149 atoms): 1,449 to 7,654 s each on 16 vCPUs (AMD EPYC, Intel Xeon).", "rev-vdW-DF2 search for a saddle and its ends in our DFT code, with the learned potential PET-MAD choosing the steps, 5 runs (149 atoms): 2,141 to 7,688 s each on 16 vCPUs (AMD EPYC).", "rev-vdW-DF2 relaxation of a slab in our DFT code (126 atoms): 84 s on 16 vCPUs (AMD EPYC).", "rev-vdW-DF2 single point on a slab in our DFT code, with a search for lower electronic states, 3 runs (126 to 149 atoms): 59 to 556 s each on 16 vCPUs (AMD EPYC).", "r²SCAN+rVV10 single point on a slab in our DFT code, with a search for lower electronic states, 2 runs (126 to 149 atoms): 273 to 419 s each on 16 vCPUs (AMD EPYC).", "optB88-vdW single point on a slab in our DFT code, with a search for lower electronic states, 2 runs (126 to 149 atoms): 100 to 182 s each on 16 vCPUs (AMD EPYC).", "RPBE single point on a slab in our DFT code, with a search for lower electronic states, 2 runs (126 to 149 atoms): 68 to 124 s each on 16 vCPUs (AMD EPYC).", "searches for saddles and their ends with a learned potential, and not DFT (149 atoms): 34 s on one shared H100.", "rev-vdW-DF2 force constants of an adsorbate by finite differences in our DFT code, 4 runs (149 atoms): 1,378 to 1,863 s each on 16 vCPUs (AMD EPYC)."]}